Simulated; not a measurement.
{"material": "amorphous Hf₆₄Zr₂₄Mg₁₂ oxide", "nominal_atomic_percent": {"Hf": 22.22, "Mg": 4.17, "O": 65.28, "Zr": 8.33}, "how_its_cells_were_made": "The learned potential PET-MAD-S 1.6 cooled 6 melts of about 99 atoms (starting temperature 4200 to 4500 K) at 92 to 300 K/ps, with its pressure corrected to DFT's, to 45% of their starting temperature, and then to 300 K in a few ps. VASP, in r²SCAN+rVV10 without spin, then relaxed each glass's atoms and volume at 0 K. Springs kept the hot anions from pairing. So fast a quench leaves more disorder than a real glass has, and the composition may really crystallise or unmix.", "cell": "Number 3 of 6. One cell's values scatter about the glass's.", "atoms_in_the_cell": {"Hf": 22, "Mg": 4, "O": 66, "Zr": 9}, "structure": {"method": "A learned potential's quench, last relaxed in r²SCAN+rVV10 by our DFT code.", "cubic_cell_side_angstrom": 10.751, "positions_angstrom": {"Hf": [[5.16, 8.29, 2.8], [7.69, 1.02, 8.84], [7.61, 1.8, 5.73], [8.25, 5.74, 6.58], [4.73, 0.94, 4.24], [3.66, 8.61, 6.21], [2.36, 2.78, 10.21], [3.93, 3.68, 5.51], [1.0, 10.5, 8.97], [10.59, 8.79, 5.83], [4.67, 0.21, 1.05], [9.89, 2.92, 3.87], [3.29, 5.57, 8.61], [8.88, 8.34, 8.88], [3.2, 5.84, 3.12], [0.74, 8.23, 0.87], [10.07, 2.13, 0.11], [6.74, 4.36, 3.92], [6.95, 9.3, 5.98], [8.27, 5.73, 10.71], [0.13, 5.18, 9.01], [7.38, 2.02, 1.73]], "Mg": [[2.15, 9.16, 3.77], [10.74, 10.64, 2.64], [2.31, 2.56, 2.33], [5.85, 3.82, 8.5]], "O": [[7.94, 2.2, 10.5], [3.42, 7.72, 3.75], [8.46, 4.06, 5.13], [0.53, 3.12, 8.99], [2.59, 1.36, 8.83], [7.84, 0.1, 6.98], [4.38, 10.2, 2.93], [4.1, 4.3, 7.35], [3.33, 4.31, 1.79], [1.46, 6.54, 2.07], [9.39, 3.12, 1.93], [4.21, 6.53, 10.19], [7.88, 7.86, 7.13], [1.5, 5.82, 7.56], [0.81, 0.67, 7.04], [8.92, 5.91, 1.96], [10.63, 6.5, 10.71], [7.4, 6.24, 4.52], [5.84, 2.85, 5.15], [3.89, 7.35, 7.79], [0.97, 3.12, 5.82], [4.95, 6.41, 2.09], [1.91, 4.95, 9.96], [10.06, 6.81, 5.28], [10.15, 9.25, 10.37], [7.95, 7.69, 10.66], [9.01, 6.24, 8.73], [2.83, 9.72, 7.88], [0.92, 0.92, 10.63], [1.54, 9.6, 2.02], [1.7, 8.06, 5.68], [5.88, 1.82, 8.31], [8.71, 8.98, 4.84], [7.2, 8.45, 2.48], [7.87, 2.24, 3.66], [5.45, 1.7, 2.47], [6.72, 4.95, 7.19], [4.65, 10.49, 9.8], [3.29, 1.65, 0.86], [1.98, 8.8, 10.08], [10.03, 4.61, 7.12], [6.59, 4.94, 10.11], [6.72, 0.14, 1.04], [0.53, 10.15, 4.54], [6.58, 4.04, 1.91], [3.13, 10.37, 5.05], [2.54, 5.13, 4.92], [10.51, 9.02, 7.81], [6.49, 0.27, 4.87], [0.17, 4.67, 3.63], [3.75, 1.7, 6.25], [8.28, 2.58, 7.53], [9.68, 4.27, 10.5], [4.86, 4.96, 4.22], [5.44, 8.42, 4.95], [4.18, 3.79, 9.84], [7.74, 9.88, 9.54], [0.71, 1.68, 3.36], [9.61, 1.59, 5.43], [4.55, 8.84, 0.88], [0.98, 3.22, 1.0], [9.81, 8.66, 2.16], [9.8, 1.0, 8.95], [9.25, 0.6, 1.46], [3.15, 2.32, 4.04], [5.24, 9.73, 7.13]], "Zr": [[8.26, 9.53, 0.89], [3.91, 8.57, 9.63], [0.07, 5.03, 1.54], [8.67, 7.43, 3.45], [1.63, 1.13, 5.23], [4.24, 0.64, 7.94], [10.31, 2.36, 7.33], [4.96, 4.94, 0.65], [0.71, 5.29, 5.69]]}}, "density": {"method": "The volume that VASP's r²SCAN+rVV10 gave after the learned potential's quench.", "known_error": "It was 4% from the measured density (root mean square) in 45 oxide glasses and dense films.", "g_per_cm3": 7.88}, "thermal_conductivity": {"method": "Calculated by the harmonic theory of Allen and Feldman, in r²SCAN+rVV10 without spin, by our plane-wave PAW DFT code. That relaxed the cell's atoms again at its volume, to 0.003 eV/Å, and found its force constants by perturbation theory, at 500 eV and Γ. They were interpolated to 4×4×4 wavevectors, with the long-ranged forces of the Born charges. A mode's diffusivity sums its couplings to the others by the heat flux, and we gave that sum's delta function a Gaussian's standard deviation of 1.1 meV, which is four spacings of the lower half of the modes. The modes have Bose–Einstein statistics, and the structure is frozen at every temperature. Anharmonicity, the long free paths of sound waves, any electrons' heat and a film's interfaces are left out.", "known_error": "It usually reads low, and it failed its check on films. For about 55 bulk oxide glasses at room temperature, it gave a median 0.8 of the measured value, and 0.65 to 1.1 for eight in ten. About a quarter of those were measured as diffusivities, which we multiplied by our own heat capacities. For 19 oxide and nitride films the median was 0.8 too, but that range was 0.5 to 1.6, and it predicted the changes between one laboratory's films no better than assuming none. In–Zn and In–Ga–Zn oxides read 0.45 to 0.75, and no oxide of Hf or Zr could be checked. Other temperatures are nearly unchecked, and the cold values can be much lower still, as Si₃N₄'s was at 100 K.", "at_300_k_w_per_m_k": 0.864, "along_x_y_and_z_at_300_k_w_per_m_k": [0.826, 0.861, 0.905], "by_temperature_w_per_m_k": {"100 K": 0.403, "150 K": 0.574, "200 K": 0.704, "250 K": 0.797, "300 K": 0.864, "400 K": 0.947, "500 K": 0.992, "600 K": 1.02}}, "dielectric_response": {"method": "Perturbation theory in r²SCAN+rVV10 by our DFT code, on a shifted 2×2×2 mesh, with the ions' part from the harmonic modes at Γ. One soft mode can dominate that part in a cell.", "known_error": "These weren't themselves checked against measurements. In 356 oxide cells both constants were a median 2% above those of a method in VASP, whose static constant erred by about 25% against measured oxides. That one was 1.6 to 1.8 times too high for five of nine films with much La or Zr, and only 0.4 to 0.6 of the four highest measured constants, those of Nb₂O₅, SrTa₂O₆, LaLuO₃ and a bismuth borate.", "electronic_dielectric_constant": 4.31, "static_dielectric_constant": 18.8, "mean_born_charges_e": {"Hf": 4.91, "Mg": 2.22, "O": -2.47, "Zr": 5.11}}, "notes_on_the_results": {"remarks": ["1 of the 6 melts showed Bragg peaks at first, and ended amorphous only when cooled again, faster."]}, "run_times": ["r²SCAN+rVV10 relaxation, perturbation theory with a field and Allen–Feldman sums in our DFT code (101 atoms): 913 s on 16 vCPUs (AMD EPYC)."]}